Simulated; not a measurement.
{"formula": "Ti2MnPd9", "space_group": "P4/mmm", "property": "magnetocrystalline anisotropy and orbital moments", "method": {"name": "r²SCAN with spin–orbit coupling, in the projected form, by second variation, summed by tetrahedra", "program": "dft", "known_error": "On 20 ferromagnetic metals in our tests, given their measured structures and orders, it had the measured easy direction for 16 and the anisotropy constant within a factor of two for 10, but another order can reverse its sign. r²SCAN has no unique form for spins that can tilt. On 60 random magnets with small cells, in the DFT code but with smearing, older PAW data and coarser k-meshes, the spin–orbit part in its multicollinear form, which we trust less, differed from the projected form's by a median of 21%, and had the other sign for 6. In the projected form, second variation came within 10% of self-consistent runs for 56 of the 58 of those that had both."}, "notes": ["The anisotropy is for 0 K, and includes the dipolar energy. We haven't tested the orbital moments against measurements.", "An element's sites are numbered as they come in the structure.", "The remaining notes are on the crystal's structure and ground state.", "r²SCAN can give a metal moments that are too large, or that the real one lacks, and can choose the wrong order."], "values": {"anisotropy_constant_MJ_per_m3": -0.087, "anisotropy_energy_meV_per_magnetic_atom": -0.097, "easy_plane_at_right_angles_to": "c", "direction_is_clear_of_the_k_point_error": true, "field_that_turns_it_out_of_the_plane_T": 0.77, "spin_magnetisation_T": 0.29, "orbital_moments_μB": {"spins along c": {"Ti": 0.004, "Mn": 0.013, "Pd4": 0.004}, "spins along a": {"Ti": 0.002, "Mn": 0.013, "Pd4": 0.003}}}, "structure": {"cell": {"a": 3.896, "c": 11.707}, "sites": [["Ti", "2g", 0, 0, 0.3291], ["Mn", "1a", 0, 0, 0], ["Pd", "1c", 0.5, 0.5, 0], ["Pd", "2e", 0, 0.5, 0.5], ["Pd", "2h", 0.5, 0.5, 0.3358], ["Pd", "4i", 0, 0.5, 0.1712]], "relaxed_in": "r²SCAN", "starting_structure": "a calculated one from the Alexandria database"}, "ground_state": {"method": "r²SCAN", "program": "dft", "energy_above_hull_meV_per_atom": 0, "magnetic_order": "ferromagnetic"}, "notes_on_the_results": {"notes": ["Spin–orbit coupling is added to the collinear state by second variation. In r²SCAN the spin moments within atomic spheres are Ti −0.07, Mn 4.22, Pd1 0.08, Pd4 0.06 μB.", "The spins lie in the plane at right angles to c. Along c they cost 0.097 meV per magnetic atom more, so K = −0.087 MJ/m³, to within about 0.021 from the k-points and how they are summed.", "In meV per magnetic atom, the energy along a less that along c is made of −0.030 from spin–orbit coupling in second variation with smearing, +0.019 from removing the smearing and −0.086 from the dipolar fields between the atoms (without a sample's shape). Half the change in each element's spin–orbit energy is Ti +0.000, Mn +0.039, Pd −0.068. That splits what two elements cause together equally between them, and would add up to the first part if second order were exact. The shares leave out what removing the smearing adds, so they are at best a rough guide to which element causes the anisotropy.", "Orbital moments are means over a site's atoms, projected on orthogonalised (Löwdin) atomic orbitals, in second variation, and positive where parallel to the atom's spin.", "As a magnet it has no easy axis, and so no magnetic hardness.", "The dipolar part is summed over the spin density of the run without spin–orbit coupling. It leaves out each atom's field on itself, taking an atom to be all the points that lie nearest to it.", "In its projected form, r²SCAN sees the spin density only along the direction that is being tested, so a tilt of the spins away from that direction has no exchange field.", "The finest k-mesh has 1,600 points. The directions' energies are summed on it by tetrahedra, which have no smearing but converge more slowly with the k-mesh. The density, the spin and orbital moments and the elements' shares have a Gaussian smearing of 0.1 eV. The PAW data and the cutoff, of 528 eV, are the defaults of the DFT code."]}, "run_times": {"this_property": ["r²SCAN single point (12 atoms, 200 k-points, spin-polarised): 24 s on 4 vCPUs (Intel Xeon).", "NumPy and SciPy, dipolar sum over the spin density: 6 s on 4 vCPUs (Intel Xeon).", "r²SCAN single point with force-theorem magnetic anisotropy, continued from the converged state (12 atoms, 200 k-points, 1,600-point k-mesh for the non-self-consistent bands, spin-polarised): 4.2 min on 4 vCPUs (Intel Xeon).", "Together these used 19 vCPU-minutes."]}}